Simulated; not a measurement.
{"formula": "Zn3As2", "space_group": "P4_2/nmc", "property": "relaxed structure and ground state", "method": {"name": "PBE", "program": "dft", "in_general": "The crystal is relaxed with density functional theory in a plane-wave PAW code, using PBE, a GGA functional, with spin. DFT starts from a learned potential's guess (PET-MAD or PET-OMat) where that lies near the starting structure, and from the starting structure too where the guess goes far. A few collinear magnetic orders are tried wherever a moment survives, and the relaxation keeps the starting symmetry unless such an order lowers it. All this is at 0 K, for perfectly ordered crystals, without zero-point energy, spin–orbit coupling, a Hubbard U or long-range dispersion forces."}, "structure": {"origin_choice": 2, "cell": {"a": 8.436, "c": 11.886}, "sites": [["Zn", "8g", 0.25, 0.0306, 0.137], ["Zn", "8g", 0.25, 0.5028, 0.3963], ["Zn", "8g", 0.25, 0.5287, 0.8605], ["As", "4c", 0.75, 0.25, 0.0025], ["As", "4d", 0.25, 0.25, 0.4968], ["As", "8f", 0.0021, 0.9979, 0.25]], "relaxed_in": "PBE", "starting_structure": "a calculated one from the Materials Project", "before_relaxation": {"space_group": "P4_2/nmc", "origin_choice": 2, "cell": {"a": 8.327, "c": 11.736}, "sites": [["Zn", "8g", 0.25, 0.0304, 0.1362], ["Zn", "8g", 0.25, 0.5032, 0.3962], ["Zn", "8g", 0.25, 0.528, 0.8601], ["As", "4c", 0.75, 0.25, 0.0033], ["As", "4d", 0.25, 0.25, 0.4963], ["As", "8f", 0.0023, 0.9977, 0.25]]}}, "values": {"volume_Å3_per_atom": 21.15, "density_g_per_cm3": 5.43, "formation_energy_eV_per_atom": -0.144, "band_gap_eV": 0.0, "magnetic_order": "none"}, "notes_on_the_results": {"notes": ["Relaxed Zn₃As₂: space group P4_2/nmc, 40 atoms in the primitive cell, 21.15 Å³ per atom, 5.43 g/cm³", "Neighbours: Zn1 has 4 As (1 at 2.49, 2 at 2.50 and 1 at 2.89 Å) and 3 Zn (1 at 3.10 and 2 at 3.18 Å) [ZnAs₄ tetrahedron, uneven bonds, angles 103 to 116°]. Zn2 has 4 As (2 at 2.44 and 2 at 2.72 Å) and 5 Zn (1 at 3.10, 2 at 3.18 and 2 at 3.20 Å) [ZnAs₄ tetrahedron, uneven bonds, angles 101 to 120°]. Zn3 has 4 As (1 at 2.48, 2 at 2.51 and 1 at 2.86 Å) and 2 Zn at 3.20 Å [ZnAs₄ tetrahedron, uneven bonds, angles 102 to 116°]. As1 has 6 Zn (2 at 2.44, 2 at 2.48 and 2 at 2.89 Å). As2 has 6 Zn (2 at 2.44, 2 at 2.49 and 2 at 2.86 Å). As3 has 6 Zn (2 at 2.50, 2 at 2.51 and 2 at 2.72 Å).", "Formation energy: −0.144 eV per atom, from hcp Zn (space group P6_3/mmc) and grey As (space group R-3m).", "Magnetism: no moments. No lower state came from starting with parallel spins.", "Band gap (PBE): none, as the valence and conduction bands overlap, by at least 0.03 eV. The density of states at the Fermi level, averaged over about 0.1 eV, is under 0.02 per eV per atom."]}, "run_times": {"this_calculation": ["The learned potential PET-MAD, first guess at the structure, which DFT may not use (40 atoms): 9 s on 4 vCPUs (AMD EPYC).", "PBE single point, 2 runs (40 atoms): 34 s (36 k-points, light settings) and 91 s (18 k-points, spin-polarised) on 4 vCPUs (AMD EPYC).", "PBE single point, 3 runs (40 atoms): from 18 s to 44 s (both of those: 36 k-points, spin-polarised, light settings) on 16 vCPUs (AMD EPYC), summing to 83 s.", "PBE relaxation (40 atoms, 64 k-points, 5 steps): 1.9 min on 16 vCPUs (AMD EPYC).", "PBE single point with band energies, 4 runs (40 atoms, 64 k-points): from 22 s (bands at 6 k-points) to 88 s (bands at 100 k-points) on 16 vCPUs (AMD EPYC), summing to 3.1 min.", "Together these used 1.9 vCPU-hours."]}}